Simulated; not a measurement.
{"formula": "Mg2CdCl6", "space_group": "C2/m", "property": "relaxed structure and formation energy", "method": {"name": "r²SCAN+rVV10", "program": "dft", "known_error": "On layered crystals in our tests, it missed measured formation enthalpies by 0.08 eV per atom and volumes by 1.9% on average. Its competing phases and elements may have used any of our builds. Put on one zero, their energies agreed within 0.13 meV per atom in nine of ten, but about one magnetic run in fifty ended in another state."}, "notes": ["A learned potential took the relaxation's first steps, and DFT finished it. No distortion of lower symmetry was looked for, except any that an order of spins or orbitals brings, so the crystal may be unstable against one.", "The hull is built from a list of measured and predicted phases of these elements, in the same method. Most of those were relaxed by a learned potential and then loosely by DFT, which in a few left the potential's cell as it was.", "A label such as Cl1 counts that element's sites, in the structure's order.", "The formation energy is relative to hcp Mg, hcp Cd and Cl₂ molecules.", "Our list of phases has no other structure of this formula, so none was compared.", "The gap of a halide in r²SCAN+rVV10 is typically 25 to 35% too narrow, by our tests."], "structure": {"cell": {"a": 15.804, "b": 3.687, "c": 7.27, "beta": 101.3}, "sites": [["Mg", "4i", 0.3313, 0, 0.6635], ["Cd", "2a", 0, 0, 0], ["Cl", "4i", 0.1696, 0, 0.1015], ["Cl", "4i", 0.1704, 0, 0.573], ["Cl", "4i", 0.4933, 0, 0.7427]], "relaxed_in": "r²SCAN+rVV10", "before_relaxation": {"source": "a calculated one from the Alexandria database", "space_group": "C2/m", "cell": {"a": 16.844, "b": 3.733, "c": 7.868, "beta": 106.31}, "sites": [["Mg", "4i", 0.3307, 0, 0.6628], ["Cd", "2a", 0, 0, 0], ["Cl", "4i", 0.1653, 0, 0.1155], ["Cl", "4i", 0.175, 0, 0.5595], ["Cl", "4i", 0.4881, 0, 0.755]]}}, "values": {"formation_energy_eV_per_atom": -1.955, "energy_above_hull_meV_per_atom": 7, "cohesive_energy_eV_per_atom": 3.38, "band_gap_eV": 4.85, "gap_is_direct": false, "least_direct_gap_eV": 4.97, "density_g_per_cm3": 2.99, "volume_Å3_per_atom": 23.08, "magnetic_order": "none", "dimensions_of_bonding": 2, "is_polar": false, "nearest_neighbours_Å": {"Mg–Cl": 2.5, "Cd–Cl": 2.61}, "neighbours": {"Mg": "6 Cl (1 at 2.50, 1 at 2.51 and 4 at 2.52 Å) [MgCl₆ octahedron, angles 86 to 94°]", "Cd": "6 Cl (4 at 2.61 and 2 at 2.64 Å) [CdCl₆ octahedron, angles 84 to 96°]", "Cl1": "2 Mg at 2.52 Å and 1 Cd at 2.64 Å", "Cl2": "3 Mg (1 at 2.50 and 2 at 2.52 Å)", "Cl3": "1 Mg at 2.51 Å and 2 Cd at 2.61 Å"}, "shortest_distances_of_other_pairs_Å": {"Mg–Mg": 3.64, "Cd–Cd": 3.69, "Mg–Cd": 3.73}, "lowest_mixture_of_other_formulas": [{"formula": "MgCl2", "space_group": "R-3m", "share_of_atoms": 0.667, "formation_energy_eV_per_atom": -2.229, "structure_is_from": "the Materials Project"}, {"formula": "CdCl2", "space_group": "R-3m", "share_of_atoms": 0.333, "formation_energy_eV_per_atom": -1.429, "structure_is_from": "the Materials Project"}], "energy_above_that_mixture_meV_per_atom": 7}, "notes_on_the_results": {"notes": ["Through its 6 Cl, Mg shares edges with 4 Mg and 2 Cd. Through its 6 Cl, Cd shares edges with 4 Mg and 2 Cd.", "The strongest bonds, judged by their lengths, form layers, and the shortest contact between those is Cl–Cl at 3.58 Å.", "No moments survive from a start with parallel spins.", "The band gap is indirect, from the zone-boundary point k = (1, 0, −0.5) to Γ. The least direct gap lies at Γ. Here k is in the reciprocal axes of the conventional cell."]}, "run_times": {"relaxation_and_ground_state": ["The learned potential PET-MAD, first guess at the structure, which DFT may not use (9 atoms): 18 s on 4 vCPUs (AMD EPYC).", "r²SCAN+rVV10 single point (9 atoms, 36 k-points, spin-polarised): 13 s on 4 vCPUs (Intel Xeon).", "r²SCAN+rVV10 relaxation (9 atoms, 36 k-points, 7 steps): 17 s on 4 vCPUs (Intel Xeon).", "r²SCAN+rVV10 relaxation (9 atoms, 200 k-points, 2 steps): 5 s on 16 vCPUs (AMD EPYC).", "r²SCAN+rVV10 single point with band energies (9 atoms, 48 k-points, bands at 103 k-points): 5 s on 16 vCPUs (AMD EPYC).", "r²SCAN+rVV10 single point with band energies (9 atoms, 48 k-points, bands at 22 k-points): 15 s on 4 vCPUs (Intel Xeon).", "Together these used 6.9 vCPU-minutes."]}}